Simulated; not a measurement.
{"formula": "BaCu2SnS4", "space_group": "P3_121", "property": "point defect", "of": {"defect": "Ba on Cu's site"}, "method": {"name": "r²SCAN supercell at one k-point, searched from several starting structures in PBEsol, corrected for its size, and set against HSE06's band edges", "program": "VASP 6.6.1, with our DFT code for the band edges and the permittivity, and pydefect 0.10.1 for the correction"}, "notes": ["Charges from +1 to −1 were calculated, in a supercell of 72 atoms whose images lie 11.1 Å apart. There, at one mean-value k-point, away from Γ, VASP relaxed twelve defect structures with PBEsol, and then, with r²SCAN, the best at each charge that the defect held. A relaxation stops, often at its first step in the second functional, once it is predicted to gain under 4 meV more in the first or 8 meV in the second, and that gain is counted. One that runs out of steps may have up to 50 meV left. The size correction (after Kumagai and Oba) uses a static permittivity of 11.2 to 11.8 by axis.", "The remaining notes are on the crystal's structure and ground state.", "r²SCAN puts Cu's and Ag's filled d levels too high, so such a compound's gap is typically 0.6 to 1.1 eV too narrow, and can close."], "caution": "Some of these results are doubtful; see the notes after them.", "structure": {"cell": {"a": 6.389, "c": 15.718}, "sites": [["Ba", "3a", 0.4261, 0, "1/3"], ["Cu", "6c", 0.0635, 0.4321, 0.4214], ["Sn", "3b", 0.2945, 0, "5/6"], ["S", "6c", 0.0601, 0.5582, 0.0469], ["S", "6c", 0.1124, 0.7653, 0.502]], "relaxed_in": "r²SCAN", "starting_structure": "a calculated one from the Materials Project"}, "values": {"host_band_gap_eV": 1.6, "stable_charges": [1, -1], "transition_levels": [{"charges": "+1/-1", "above_valence_band_eV": 1.25, "below_conduction_band_eV": 0.36}], "formation_energy_with_fermi_level_at_valence_band_top_eV": {"+1": 1.21, "0": 2.58, "-1": 3.7}, "formation_energy_with_fermi_level_in_mid_gap_eV": 2.01, "growth_for_these_energies": {"favours_the_defect": "most", "chemical_potentials_from_elements_at_0_K_eV": {"Ba": -4.04, "Cu": 0.0}, "in_equilibrium_with": ["elemental Cu", "solid Ba₂SnS₄ from the Materials Project"]}, "opposite_growth": {"chemical_potentials_from_elements_at_0_K_eV": {"Ba": -4.26, "Cu": 0.0}, "in_equilibrium_with": ["solid Cu₃SnS₄ from Alexandria"], "adds_to_formation_energy_eV": 0.22}, "capture_of_a_carrier": {"charge_before": -1, "captures": "hole", "zero_phonon_line_eV": 1.12, "relaxation_energy_eV": 0.38, "mean_phonon_energy_meV": null, "huang_rhys_factor": null, "classical_barrier_to_nonradiative_capture_eV": null, "emission_peak_if_radiative_eV": 0.74, "emission_width_at_300_K_eV": 0.33}}, "ground_state": {"method": "r²SCAN", "program": "our DFT code", "energy_above_hull_meV_per_atom": 0, "magnetic_order": "none"}, "notes_on_the_results": {"notes": ["Aligned by the mean electrostatic potential, HSE06's valence-band top lies 0.64 eV below r²SCAN's, and its conduction-band bottom 0.19 eV above r²SCAN's, whose gap is 0.77 eV with the supercell's settings. These values leave out spin–orbit coupling, which narrows the ground state's gap by 0.02 eV. Unless it is said below, a deep level stays put while those edges move, so its depth changes by that edge's shift.", "The level (+1/−1) takes more than one electron at once (negative U), and there the charge 0 lies 0.13 eV higher.", "At a charge of +1, it has 8 S at 3.02 to 3.58 Å, 1 Cu at 3.40 Å, 2 Sn at 3.45 Å and 1 Ba at 3.48 Å, where Cu had 4 S at 2.31 to 2.37 Å (of which 1 S is now 4.69 Å away), and lies 2.4 Å off the site. At a charge of −1, it has 6 S at 2.98 to 3.25 Å and 1 Cu at 3.58 Å, where Cu had 4 S at 2.31 to 2.37 Å, and lies 1.4 Å off the site, and one S atom has moved 1.7 Å away from the defect's site.", "At a charge of −1 the defect can capture a hole from the valence-band top, which frees 1.12 eV. The atoms then rearrange, by 32.1 amu^½ Å in mass-weighted distance, and give 0.38 eV to phonons, so the emission peaks at 0.74 eV. Of that relaxation, 0.04 eV is the correction for the cell's size, mostly for the ions' polarisation beyond it. The motion and its forces are only those within the cell. An atom moves by 1.5 Å or more, so that distance is too long if a like site lies nearer. By the forces that set off that motion, the phonons' mean energy is 10 meV, and so the Huang–Rhys factor is 37. That makes the band 0.15 eV wide at half its height in the cold, and 0.33 eV at 300 K. The two states' parabolas cross 0.36 eV up, which is the classical barrier to capture without light. Any error in HSE06's gap passes into these energies. This capture is at the level (0/−1), 1.12 eV above the valence-band top and 0.49 eV below the conduction-band bottom. That isn't among the levels above, since the state at a charge of 0 misses being stable by 0.13 eV where it comes nearest. In that state, with one unpaired electron and 60% of the atoms' spin on one Sn and two S, it has 8 S at 3.05 to 3.66 Å, 1 Cu at 3.40 Å, 1 Ba at 3.48 Å and 2 Sn at 3.54 Å, where Cu had 4 S at 2.31 to 2.37 Å (of which 1 S is now 4.81 Å away), and lies 2.5 Å off the site. One pair of parabolas doesn't describe so long a move, so the phonons' energy, the Huang–Rhys factor and the barrier can't be trusted. In our tests in GaN, this method's emission peaks were 0.15 to 0.9 eV too low.", "These further numbers aren't settled. At a charge of 0 the search for a trapped electron found one that is bound by 0.27 eV, but only 22% of it lies on its leading atom. The distortion that traps the electron costs 0.45 eV, so that its light would peak at 0.88 eV.", "The supercell's shape and volume were held, and the strain around this Ba reaches its images, so the formation energies may be too high or too low.", "At a charge of +1 it has moved so far that it is really an interstitial beside a vacancy. This Ba has its usual valence at a charge of +1, so at −1 the last electrons may be trapped on the host's atoms beside it. Only the nearest neighbours are listed, so longer bonds may be left out."], "on_the_method": {"known_error": "This sort of defect wasn't checked systematically, but donors' levels deeper than 0.1 eV were 0.4 eV from measured ones on average, and anion vacancies' 0.6 eV; formation energies were 0.5 eV off for Schottky and Frenkel pairs, nearly all in halides, and a like calculation of neutral oxygen vacancies was 0.8 eV off."}}, "run_times": {"this_property": ["Our DFT code, HSE06 single point with band energies (24 atoms, 36 k-points, bands at 1 k-point): 5.0 min on 16 vCPUs (AMD EPYC).", "Our DFT code, r²SCAN single point with band energies (24 atoms, 50 k-points, bands at 4 k-points): 34 s on 4 vCPUs (AMD EPYC).", "Our DFT code, r²SCAN DFPT Γ-point phonons, permittivity and Born charges with their ground state (24 atoms, 72 k-points, further k-points of its own for the field's response): 6.9 min on 16 vCPUs (Intel Xeon 6975P-C).", "pydefect, finite-size charge corrections, 23 runs: 2 to 4 s each on 4 vCPUs (AMD EPYC), summing to 68 s.", "Its runs, timed or not, include those on the perfect crystal, and any on an element, but not those behind its hull of competing phases."]}}